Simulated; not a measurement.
{"formula": "K3GaSe3", "space_group": "P2_1/c", "property": "band gap under pressure", "method": {"name": "r²SCAN+rVV10, from cells of slightly less and more volume with the shape and atoms relaxed, at 0 K", "program": "dft", "known_error": "In our tests of r²SCAN on nine mostly stiff crystals without moments, the gap's dE/d ln V was on average 1.0 eV from the measured one and its dE/dP 7 meV per GPa, though a soft crystal's error per GPa can be many times that."}, "notes": ["The remaining notes are on the crystal's structure and ground state.", "The gap in r²SCAN+rVV10 is typically 20 to 30% too narrow, by our tests."], "caution": "Some of these results are doubtful; see the notes after them.", "values": {"gap_slope_with_pressure_meV_per_GPa": 161, "gap_slope_with_log_volume_eV": -3.01, "least_direct_gap_slope_with_log_volume_eV": null, "hydrostatic_bulk_modulus_GPa": 18.7}, "structure": {"cell": {"a": 8.006, "b": 12.775, "c": 10.437, "beta": 127.3}, "sites": [["K", "4e", 0.1295, 0.1189, 0.4754], ["K", "4e", 0.1609, 0.0938, 0.8941], ["K", "4e", 0.368, 0.6874, 0.5812], ["Ga", "4e", 0.4348, 0.063, 0.3347], ["Se", "4e", 0.1479, 0.1828, 0.1867], ["Se", "4e", 0.34, 0.6099, 0.874], ["Se", "4e", 0.3699, 0.5535, 0.2675]], "relaxed_in": "r²SCAN+rVV10", "starting_structure": "a calculated one from the Materials Project"}, "ground_state": {"method": "r²SCAN+rVV10", "program": "dft", "energy_above_hull_meV_per_atom": 0, "band_gap_eV": 2.76, "magnetic_order": "none"}, "notes_on_the_results": {"notes": ["With 2% less and more volume (steps of 0.02 in ln V), and the shape and atoms relaxed, the pressure changes by +0.40 and −0.35 GPa, which is a bulk modulus of 18.7 GPa. Each 1% of volume changes a by 0.31%, b by 0.56% and c by 0.17%, and the angles too.", "The r²SCAN+rVV10 gap changes by +61 meV when squeezed and by −60 meV when stretched, so dE/d ln V is −3.01 eV and dE/dP is 160.8 meV per GPa.", "The least direct gap changes by +36 meV when squeezed and by −57 meV when stretched. Those make no single slope. The squeezed side alone gives a dE/d ln V of −1.80 eV and the stretched side −2.85, and neither counts as a result."]}, "run_times": {"this_property": ["r²SCAN+rVV10 relaxation in a fixed cell, 9 runs (28 atoms, 48 k-points): from 30 s to 63 s (both of those: 3 steps) on 16 vCPUs, summing to 6.1 min.", "r²SCAN+rVV10 single point with band energies, 3 runs (28 atoms, 12 k-points, bands at 24 k-points): 14 to 24 s each on 16 vCPUs, summing to 54 s.", "Together these used 1.9 vCPU-hours."]}}